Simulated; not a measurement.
{"formula": "CdZnSe2", "space_group": "R3m", "property": "piezoelectric response", "method": {"name": "r²SCAN+rVV10, from the Berry phases and stresses of strained cells, the Born charges and the vibrations at Γ, at 0 K, with the response to a field in r²SCAN", "program": "dft", "known_error": "In our tests of r²SCAN on three crystals like wurtzite, d₃₃ was 2 to 20% from the measured one, and a soft crystal's coefficients, or those whose electrons' and atoms' parts largely cancel, can be much further off."}, "notes": ["The coefficients are the independent ones of one domain, in Voigt's notation, with x along a and y in the plane of a and b. e is for a held strain, and d for a free crystal.", "The remaining notes are on the crystal's structure and ground state.", "The gap in r²SCAN+rVV10 is typically 20 to 30% too narrow, by our tests."], "caution": "Some of these results are doubtful; see the notes after them.", "values": {"largest_longitudinal_e_C_per_m2": 0.16, "largest_longitudinal_d_pC_per_N": 2.8, "largest_shear_d_pC_per_N": 5.4, "size_of_hydrostatic_d_pC_per_N": 0.4, "largest_longitudinal_g_mV_m_per_N": 32.2, "largest_thickness_coupling_k2_percent": 0.3, "largest_shear_thickness_coupling_k2_percent": 0.7, "largest_clamped_film_e31f_C_per_m2": 0.17, "largest_harvesting_figure_GPa": 0.3, "e_C_per_m2": {"e15": -0.1, "e22": -0.09, "e31": -0.08, "e33": 0.14}, "d_pC_per_N": {"d15": -4.8, "d22": -1.2, "d31": -1.4, "d33": 2.3}, "elastic_constants_GPa": {"C11": 88.5, "C12": 43.3, "C13": 41.2, "C33": 106, "C44": 17.0, "C14": -7.6}}, "structure": {"cell": {"a": 4.135, "c": 20.51}, "sites": [["Cd", "3a", 0, 0, 0], ["Zn", "3a", 0, 0, 0.4974], ["Se", "3a", 0, 0, 0.1282], ["Se", "3a", 0, 0, 0.6161]], "relaxed_in": "r²SCAN+rVV10", "starting_structure": "a calculated one from the Materials Project"}, "ground_state": {"method": "r²SCAN+rVV10", "program": "dft", "energy_above_hull_meV_per_atom": 27, "magnetic_order": "none"}, "notes_on_the_results": {"notes": ["The longitudinal e is largest in size along (x, y, z) = (0.00, 0.92, 0.39), at −0.16 C/m². Of that, +0.78 comes from the electrons with the atoms held, and −0.94 from the atoms' shifts, to which the vibration at 181 cm⁻¹ (51% Se, 31% Zn and 18% Cd, by kinetic energy) gives −0.81.", "A plate's most nearly longitudinal thickness vibration has a coupling k² of up to 0.3%, with the plate's normal along (x, y, z) = (0.00, 0.92, 0.38). Along it, the static permittivity with the cell held is 9.9, and the stiffness against stretching is 95 GPa. A shear thickness vibration's k² is up to 0.7%, with the normal along a. Its motion is along (x, y, z) = (0.00, 0.82, −0.57), with an e of 0.13 C/m² in size and a stiffness at zero field of 27.9 GPa. The static permittivity along that normal is 10.0.", "In a film that its substrate holds in the plane, the transverse coefficient e₃₁,f, which is the charge on its faces for a stretch in the plane, is up to 0.17 C/m² in size, with the film's normal along (x, y, z) = (0.00, 0.94, 0.35). With that normal, e₃₁,f is +0.17 C/m² for a stretch along (x, y, z) = (0.00, −0.35, 0.94), against +0.11 for one across that. Of the +0.17, −0.74 comes from the electrons with the atoms held, and +0.91 from the atoms' shifts, to which the vibration at 181 cm⁻¹ (51% Se, 31% Zn and 18% Cd, by kinetic energy) gives +0.67. The harvesting figure e₃₁,f²/ε is up to 0.3 GPa, with the normal along (x, y, z) = (0.00, 0.94, 0.35), where the film's relative permittivity is 10.0.", "In size, the largest longitudinal d is 2.8 pC/N, along (x, y, z) = (0.00, 0.90, 0.43). The largest voltage coefficient g of a plate with electrodes on its faces, which is d over the free crystal's permittivity, both along its normal, is 32.2 mV m/N, along (x, y, z) = (0.00, 0.90, 0.44). The largest shear coefficient of any cut is 5.4 pC/N in size, with the field along a, and the shear in a plane that contains the field. The hydrostatic coefficient, which is the polarisation that an equal pressure on all sides gives, is 0.4 pC/N in size. For a field along the polar axis, in whichever sense gives the larger result, the least of the three principal strain coefficients is −1.4 pC/N.", "The electrons' and the atoms' parts largely cancel, so e and the figures that follow from it are rough.", "The remaining notes are on the crystal's structure and ground state.", "Another structure of this formula, one built by analogy in space group I-42d, lies 23 meV per atom below the crystal."]}, "run_times": {"this_property": ["r²SCAN+rVV10 finite-difference Γ-point phonons with their ground state (4 atoms, 256 k-points): 21 s on 16 vCPUs (AMD EPYC).", "r²SCAN DFPT permittivity and Born charges with their ground state (4 atoms, 256 k-points, 864-point k-mesh for the density and further k-points of its own for the field's response): 67 s on 4 vCPUs (AMD EPYC).", "r²SCAN+rVV10 single point with Berry-phase polarisation, 5 runs (4 atoms, 8×8×8 k-mesh): 33 to 62 s each on 4 vCPUs (AMD EPYC), summing to 4.5 min.", "Together these used 28 vCPU-minutes."]}}